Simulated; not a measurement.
{"formula": "MgGaAlTe4", "space_group": "I-4", "property": "orbital make-up of the electronic states", "method": {"name": "r²SCAN+rVV10, with Löwdin's projections of the states", "program": "our DFT code", "known_error": "In our tests on 61 crystals, our DFT code and VASP agreed within 0.05 eV on a centre and 1 point on a share nine times in ten, but another choice of orbitals often changes a share by 10 to 60% of itself, and typically moves a centre by 0.1 eV, or by 0.3 for an early metal's d and 0.7 for a metal's p."}, "notes": ["Our DFT code projects the states on free atoms' orbitals, made orthogonal by Löwdin's method, and our own script averages over energy, so counts and shares are approximate.", "A shell's centre is the mean energy of the middle 80% of its filled states, over all its element's atoms, and its marks are the means around their 10% and 90% points. Its count includes its share of the bonds, so a formally empty shell has one too.", "Energies are from the valence-band top, and states are counted down to −17 eV. A shell may have gaps between its marks, so its centre is a mean and needn't be a level. Weight in a distant band can pull a mark far out, and the centre too.", "The shares of the highest filled and the lowest empty state are means over any states that are degenerate with them. Those within 0.3 eV can differ, since a flatter band nearby can outweigh that state.", "The rest of the states lies in shells that aren't named, such as most elements' outer s, or in no orbital, as between the atoms. Most metals' empty p shells aren't projected on, so their neighbours' counts and shares take in part of that weight.", "These states are calculated without spin–orbit coupling, which would split Te 5p.", "The remaining notes are on the crystal's structure and ground state.", "The gap in r²SCAN+rVV10 is typically 20 to 30% too narrow, by our tests.", "With spin–orbit coupling a gap in r²SCAN+rVV10 is usually too narrow, so it needn't be nearer the real one than the gap without."], "structure": {"cell": {"a": 6.183, "c": 11.766}, "sites": [["Mg", "2a", 0, 0, 0], ["Ga", "2c", 0, 0.5, 0.25], ["Al", "2b", 0, 0, 0.5], ["Te", "8g", 0.2291, 0.2472, 0.6358]], "relaxed_in": "r²SCAN+rVV10", "starting_structure": "a calculated one from the Open Quantum Materials Database"}, "values": {"filled_shells": {"Ga 4s": {"electrons_per_atom": 1.1, "centre_eV": -6.7, "lower_mark_eV": -11.4, "upper_mark_eV": -4.3}, "Ga 4p": {"electrons_per_atom": 1.9, "centre_eV": null, "lower_mark_eV": null, "upper_mark_eV": -1.3}, "Al 3p": {"electrons_per_atom": 1.8, "centre_eV": null, "lower_mark_eV": null, "upper_mark_eV": -1.2}, "Te 5s": {"electrons_per_atom": 1.7, "centre_eV": -10.59, "lower_mark_eV": -11.4, "upper_mark_eV": -6.9}, "Te 5p": {"electrons_per_atom": 4.6, "centre_eV": -1.94, "lower_mark_eV": -4.5, "upper_mark_eV": -0.4}}, "shares_within_0.3_eV_of_the_valence_band_top_percent": {"Te 5p": 93, "Al 3p": 2, "Te 5s": 2, "Ga 4p": 1, "the rest": 3}, "shares_within_0.3_eV_of_the_conduction_band_bottom_percent": {"Te 5p": 46, "Ga 4s": 34, "Al 3p": 5, "Ga 4p": 2, "Te 5s": 2, "the rest": 12}, "shares_of_the_highest_filled_state_percent": {"Te 5p": 94, "Al 3p": 2, "Te 5s": 2, "the rest": 2}, "shares_of_the_lowest_empty_state_percent": {"Te 5p": 47, "Ga 4s": 36, "Al 3p": 3, "the rest": 13}}, "ground_state": {"method": "r²SCAN+rVV10", "program": "our DFT code", "energy_above_hull_meV_per_atom": 2, "magnetic_order": "none"}, "notes_on_the_results": {"notes": ["Part of Ga 4p lies far down, among the s bands, which pull its lower mark down to −10.7 eV, and can pull its centre too, which comes out at −4.35 eV, so neither is given as a value.", "Part of Al 3p lies far down, among the s bands, which pull its lower mark down to −10.7 eV, and can pull its centre too, which comes out at −4.52 eV, so neither is given as a value."]}, "run_times": {"this_property": ["Our DFT code, r²SCAN+rVV10 single point with density of states (7 atoms, 5×5×5 k-mesh, 10×10×10 k-mesh for the density of states): 26 s on 16 vCPUs (AMD EPYC)."]}}